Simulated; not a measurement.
{"series": "Selective deposition: BCl₃ [boron trichloride] on each surface", "what_changes": "the surface", "about": "These values are gathered from the members' own records, and the series may have further members that aren't given here. A pair of members is compared in the methods that have both. The methods disagree on it if two put it in opposite orders, each by more than any stated margin, and it's otherwise too close to tell if one is within that margin. Signs are counted likewise. A percentage is null where the mean size is within the margin. Agreement between methods doesn't show that they're right.", "quantities": [{"quantity": "the whole molecule's adsorption energy, in eV", "methods_and_checks": ["Plane-wave PAW DFT on slabs in the DFT code. Learned potentials proposed the structures, r²SCAN+rVV10 converged them, and any other method is a single point on those. Energies have no zero-point terms. The fastest of the searched reactions is taken for each member, by transition-state theory at 250 °C and 10 Pa, so its sort can change along the series. No rate can exceed the gas's collisions with a site. A star marks what is bound to the surface, and an amorphous face is one small patch, whose sites may not be typical. A product can fall back until its by-product leaves, or until a further step uses it up, which is assumed to take a second. An H atom that splits off an arriving molecule on a metal is assumed not to return. This method's transition states missed our check against measurements: r²SCAN+rVV10 put 18 of 19, mostly of small molecules on silicon and metals, lower against the gas than experiments do, and was off by 0.38 eV on average (76% of their mean size, or 3.7 decades in a rate at 250 °C), and rev-vdW-DF2 by 0.30 eV (59%). A second check judged r²SCAN+rVV10's mean errors by pass marks that we fixed beforehand. Its measurements are mostly of small molecules, and its desorptions mostly of weakly bound ones, near 200 K. The 55 free-energy barriers to desorption from metals were 22% off, mostly too high, which passes, but is no better than guessing one value for all (rev-vdW-DF2 was 30% off, mostly too low, and misses). Without Au and Ag r²SCAN+rVV10's error is 32%, which would miss. The 31 on bare oxides and graphite were 18% off, which passes (rev-vdW-DF2 was 29% off, and misses). The 20 prefactors of desorption were 1.5 decades off, mostly too high, which only just passes, but is no better than guessing one value for all. The 16 free-energy barriers to a first reaction on metals were 26% off, mostly too low, which misses (rev-vdW-DF2 was 26% off, mostly too low, and misses). The 14 free-energy barriers to a layer's decomposition on metals were 51% off, mostly too high, which misses, and is no better than guessing one value for all (rev-vdW-DF2 was 50% off, and misses). The worst was four times too high, in a perfect layer that left its fragments no free site, and 3 more layers gave no value. The 10 chances that a precursor reacts at a collision were 4.2 decades off, too high in 8, which misses, and is no better than guessing one value for all (rev-vdW-DF2 was 4.0 decades off, too high in 8, and misses). About half of those references are our estimates from the dose that saturates a face, whereas the calculation is for its best site. The 12 chances that H₂ or CH₄ reacts at a collision with a metal were 1.6 decades off, too high in 12, which passes (rev-vdW-DF2 was 1.0 decades off, too high in 10, and passes). The 43 full layers' densities were 27% off, which misses. On metals the outcome was right for 42 of 43 molecules that react on heating, and 18 of 27 that leave whole, which misses. Another 5 of its slowest cases hadn't ended. No rate was checked for a precursor of Mo, Ru or Hf, on a native oxide, or for any precursor on a layer. These are calculated steps on ideal slabs, and no forecast of whether or where a film grows, even where the methods agree. A rule that we built on such steps called 22 of 50 published cases of selective deposition rightly (44%), where always saying “no selectivity” gets 25."], "members": [{"member": "Ge(100)-(2×1), with one H on each dimer atom", "note": "Our H-terminated Ge(100) is taken to keep all its H, but a dimer's loss of H₂ costs only 1.3 eV on average in r²SCAN+rVV10. So a hot face has some bare dimers, whose reactions are left out, and can outweigh those that are given.", "r²SCAN+rVV10": -0.29, "rev-vdW-DF2": -0.28, "optB88-vdW": -0.39, "HSE06-D3(BJ)": -0.42, "ωB97M-V": -0.24}, {"member": "Si(100)-(2×1), with one Cl on each dimer atom", "r²SCAN+rVV10": -0.25, "rev-vdW-DF2": -0.23, "optB88-vdW": -0.34, "HSE06-D3(BJ)": -0.3, "ωB97M-V": -0.29}, {"member": "Si(100)-(2×1), with one H on each dimer atom", "note": "Our H-terminated Si(100) is taken to keep all its H, but a dimer's loss of H₂ costs only 2.2 eV on average in r²SCAN+rVV10. So a hot face has some bare dimers, whose reactions are left out, and can outweigh those that are given.", "r²SCAN+rVV10": -0.26, "rev-vdW-DF2": -0.26, "optB88-vdW": -0.36, "HSE06-D3(BJ)": -0.36, "ωB97M-V": -0.32}, {"member": "Si(110), with one H on each top Si atom", "r²SCAN+rVV10": -0.28, "rev-vdW-DF2": -0.28, "optB88-vdW": -0.39, "HSE06-D3(BJ)": -0.36, "ωB97M-V": -0.34}, {"member": "Si₀.₅Ge₀.₅(100)-(2×1), with one Cl on each dimer atom", "r²SCAN+rVV10": -0.26, "rev-vdW-DF2": -0.23, "optB88-vdW": -0.34, "HSE06-D3(BJ)": -0.31, "ωB97M-V": -0.29}, {"member": "Si₀.₅Ge₀.₅(100)-(2×1), with one H on each dimer atom", "note": "Our H-terminated SiGe(100) is taken to keep all its H, but a dimer's loss of H₂ costs only 1.7 eV on average in r²SCAN+rVV10. So a hot face has some bare dimers, whose reactions are left out, and can outweigh those that are given.", "r²SCAN+rVV10": -0.29, "rev-vdW-DF2": -0.27, "optB88-vdW": -0.38, "HSE06-D3(BJ)": -0.39, "ωB97M-V": -0.36}, {"member": "amorphous Al₂O₃ with 7.2 OH per nm²", "note": "One of the face's protons moved to, or well towards, another atom under the bound molecule. The binding includes that, and no barrier to it was searched for.", "r²SCAN+rVV10": -1.87, "rev-vdW-DF2": -1.6, "optB88-vdW": -1.72, "HSE06-D3(BJ)": -1.97, "ωB97M-V": -1.98}, {"member": "amorphous HfO₂ with 6.7 OH per nm²", "note": "One of the face's protons moved to, or well towards, another atom under the bound molecule. The binding includes that, and no barrier to it was searched for.", "r²SCAN+rVV10": -2.25, "rev-vdW-DF2": -1.99, "optB88-vdW": -2.09, "HSE06-D3(BJ)": -2.4, "ωB97M-V": -2.25}, {"member": "amorphous SiO₂ with 4.1 OH per nm²", "r²SCAN+rVV10": -0.84, "rev-vdW-DF2": -0.71, "optB88-vdW": -0.78, "HSE06-D3(BJ)": -0.87, "ωB97M-V": -0.8}, {"member": "amorphous Si₂N₂O with 1.7 NH₂, 3.4 OH and 3.4 NH per nm²", "note": "One of the face's protons moved to, or well towards, another atom under the bound molecule. The binding includes that, and no barrier to it was searched for.", "r²SCAN+rVV10": -1.59, "rev-vdW-DF2": -1.46, "optB88-vdW": -1.58, "HSE06-D3(BJ)": -1.69, "ωB97M-V": -1.56}, {"member": "amorphous Si₃N₄ with 4.3 NH₂ and 4.3 NH per nm²", "note": "One of the face's protons moved to, or well towards, another atom under the bound molecule. The binding includes that, and no barrier to it was searched for.", "r²SCAN+rVV10": -1.83, "rev-vdW-DF2": -1.74, "optB88-vdW": -1.83, "HSE06-D3(BJ)": -2.01, "ωB97M-V": -1.88}, {"member": "bare Ge(100), with buckled dimers (p(2×2))", "note": "The bound molecule has a bond far longer than in the gas (B–Cl, by 25%), so it's only loosely called whole. Scissions were searched for within a row of dimers. One across the trough between two rows is given only if a pose fell that way, and its top might be lower, as one molecule's was by 0.25 eV.", "r²SCAN+rVV10": -0.99, "rev-vdW-DF2": -0.79, "optB88-vdW": -0.88, "HSE06-D3(BJ)": -1.07}, {"member": "bare Si(100), with buckled dimers (p(2×2))", "r²SCAN+rVV10": -1.0, "rev-vdW-DF2": -0.99, "optB88-vdW": -1.11, "HSE06-D3(BJ)": -1.16}, {"member": "bare Si₀.₅Ge₀.₅(100), with buckled dimers (p(2×2))", "r²SCAN+rVV10": -0.43, "rev-vdW-DF2": -0.39, "optB88-vdW": -0.5, "HSE06-D3(BJ)": -0.57}, {"member": "dried amorphous SiO₂, with strained, exposed Si and 1.4 free OH per nm²", "r²SCAN+rVV10": -0.6, "rev-vdW-DF2": -0.46, "optB88-vdW": -0.6, "HSE06-D3(BJ)": -0.66, "ωB97M-V": -0.67}, {"member": "methylated amorphous SiO₂ (a model of SiOCH), with 2.8 Si–CH₃ and 1.4 OH per nm²", "r²SCAN+rVV10": -0.46, "rev-vdW-DF2": -0.32, "optB88-vdW": -0.46, "HSE06-D3(BJ)": -0.52, "ωB97M-V": -0.54}], "agreement": {"margin": 0.03, "all methods": {"on_each_member's_sign": {"agree": 16, "disagree": 0}, "on_each_pair's_order": {"agree": 103, "disagree": 5, "too_close_to_tell": 12}}, "rev-vdW-DF2 against r²SCAN+rVV10": {"on_each_member's_sign": {"agree": 16, "disagree": 0}, "on_each_pair's_order": {"agree": 104, "disagree": 1, "too_close_to_tell": 15}, "mean_difference": 0.0931, "mean_absolute_difference_as_percent_of_the_mean_size": 11.0, "mean_absolute_difference_in_changes_between_members_as_percent_of_their_mean_size": 13.8}, "optB88-vdW against r²SCAN+rVV10": {"on_each_member's_sign": {"agree": 16, "disagree": 0}, "on_each_pair's_order": {"agree": 104, "disagree": 1, "too_close_to_tell": 15}, "mean_difference": -0.0162, "mean_absolute_difference_as_percent_of_the_mean_size": 9.2, "mean_absolute_difference_in_changes_between_members_as_percent_of_their_mean_size": 14.1}, "HSE06-D3(BJ) against r²SCAN+rVV10": {"on_each_member's_sign": {"agree": 16, "disagree": 0}, "on_each_pair's_order": {"agree": 104, "disagree": 1, "too_close_to_tell": 15}, "mean_difference": -0.0981, "mean_absolute_difference_as_percent_of_the_mean_size": 11.6, "mean_absolute_difference_in_changes_between_members_as_percent_of_their_mean_size": 6.8}, "ωB97M-V against r²SCAN+rVV10": {"on_each_member's_sign": {"agree": 13, "disagree": 0}, "on_each_pair's_order": {"agree": 64, "disagree": 1, "too_close_to_tell": 13}, "mean_difference": -0.0346, "mean_absolute_difference_as_percent_of_the_mean_size": 6.2, "mean_absolute_difference_in_changes_between_members_as_percent_of_their_mean_size": 7.1}}}, {"quantity": "the energy of the fastest reaction's top, from the reactants, in eV", "methods_and_checks": ["Plane-wave PAW DFT on slabs in the DFT code. Learned potentials proposed the structures, r²SCAN+rVV10 converged them, and any other method is a single point on those. Energies have no zero-point terms. The fastest of the searched reactions is taken for each member, by transition-state theory at 250 °C and 10 Pa, so its sort can change along the series. No rate can exceed the gas's collisions with a site. A star marks what is bound to the surface, and an amorphous face is one small patch, whose sites may not be typical. A product can fall back until its by-product leaves, or until a further step uses it up, which is assumed to take a second. An H atom that splits off an arriving molecule on a metal is assumed not to return. This method's transition states missed our check against measurements: r²SCAN+rVV10 put 18 of 19, mostly of small molecules on silicon and metals, lower against the gas than experiments do, and was off by 0.38 eV on average (76% of their mean size, or 3.7 decades in a rate at 250 °C), and rev-vdW-DF2 by 0.30 eV (59%). A second check judged r²SCAN+rVV10's mean errors by pass marks that we fixed beforehand. Its measurements are mostly of small molecules, and its desorptions mostly of weakly bound ones, near 200 K. The 55 free-energy barriers to desorption from metals were 22% off, mostly too high, which passes, but is no better than guessing one value for all (rev-vdW-DF2 was 30% off, mostly too low, and misses). Without Au and Ag r²SCAN+rVV10's error is 32%, which would miss. The 31 on bare oxides and graphite were 18% off, which passes (rev-vdW-DF2 was 29% off, and misses). The 20 prefactors of desorption were 1.5 decades off, mostly too high, which only just passes, but is no better than guessing one value for all. The 16 free-energy barriers to a first reaction on metals were 26% off, mostly too low, which misses (rev-vdW-DF2 was 26% off, mostly too low, and misses). The 14 free-energy barriers to a layer's decomposition on metals were 51% off, mostly too high, which misses, and is no better than guessing one value for all (rev-vdW-DF2 was 50% off, and misses). The worst was four times too high, in a perfect layer that left its fragments no free site, and 3 more layers gave no value. The 10 chances that a precursor reacts at a collision were 4.2 decades off, too high in 8, which misses, and is no better than guessing one value for all (rev-vdW-DF2 was 4.0 decades off, too high in 8, and misses). About half of those references are our estimates from the dose that saturates a face, whereas the calculation is for its best site. The 12 chances that H₂ or CH₄ reacts at a collision with a metal were 1.6 decades off, too high in 12, which passes (rev-vdW-DF2 was 1.0 decades off, too high in 10, and passes). The 43 full layers' densities were 27% off, which misses. On metals the outcome was right for 42 of 43 molecules that react on heating, and 18 of 27 that leave whole, which misses. Another 5 of its slowest cases hadn't ended. No rate was checked for a precursor of Mo, Ru or Hf, on a native oxide, or for any precursor on a layer. These are calculated steps on ideal slabs, and no forecast of whether or where a film grows, even where the methods agree. A rule that we built on such steps called 22 of 50 published cases of selective deposition rightly (44%), where always saying “no selectivity” gets 25."], "members": [{"member": "Ge(100)-(2×1), with one H on each dimer atom", "note": "Ge–H* + BCl₃ → Ge–Cl* + BHCl₂. Our H-terminated Ge(100) is taken to keep all its H, but a dimer's loss of H₂ costs only 1.3 eV on average in r²SCAN+rVV10. So a hot face has some bare dimers, whose reactions are left out, and can outweigh those that are given.", "r²SCAN+rVV10": 0.17, "rev-vdW-DF2": 0.07, "optB88-vdW": -0.05, "HSE06-D3(BJ)": 0.02, "ωB97M-V": 0.22}, {"member": "Si(100)-(2×1), with one Cl on each dimer atom", "note": "BCl₃ → BCl₂* + Cl*, opening one of the face's Si–Si bonds.", "r²SCAN+rVV10": 2.69, "rev-vdW-DF2": 2.46, "optB88-vdW": 2.43, "HSE06-D3(BJ)": 2.72}, {"member": "Si(100)-(2×1), with one H on each dimer atom", "note": "Si–H* + BCl₃ → Si–Cl* + BHCl₂. Our H-terminated Si(100) is taken to keep all its H, but a dimer's loss of H₂ costs only 2.2 eV on average in r²SCAN+rVV10. So a hot face has some bare dimers, whose reactions are left out, and can outweigh those that are given.", "r²SCAN+rVV10": 0.35, "rev-vdW-DF2": 0.28, "optB88-vdW": 0.2, "HSE06-D3(BJ)": 0.19, "ωB97M-V": 0.36}, {"member": "Si(110), with one H on each top Si atom", "note": "Si–H* + BCl₃ → Si–Cl* + BHCl₂.", "r²SCAN+rVV10": 0.74, "rev-vdW-DF2": 0.64, "optB88-vdW": 0.57, "HSE06-D3(BJ)": 0.61, "ωB97M-V": 0.75}, {"member": "Si₀.₅Ge₀.₅(100)-(2×1), with one Cl on each dimer atom", "note": "BCl₃ → BCl₂* + Cl*, with further changes of bonds, opening one of the face's Si–Ge bonds. Bonds other than its own changed too, and the energies include that.", "r²SCAN+rVV10": 1.67, "rev-vdW-DF2": 1.48, "optB88-vdW": 1.33, "HSE06-D3(BJ)": 1.58, "ωB97M-V": 1.5}, {"member": "Si₀.₅Ge₀.₅(100)-(2×1), with one H on each dimer atom", "note": "Ge–H* + BCl₃ → Ge–Cl* + BHCl₂. Our H-terminated SiGe(100) is taken to keep all its H, but a dimer's loss of H₂ costs only 1.7 eV on average in r²SCAN+rVV10. So a hot face has some bare dimers, whose reactions are left out, and can outweigh those that are given.", "r²SCAN+rVV10": 0.21, "rev-vdW-DF2": 0.11, "optB88-vdW": -0.01, "HSE06-D3(BJ)": 0.05, "ωB97M-V": 0.24}, {"member": "amorphous Al₂O₃ with 7.2 OH per nm²", "note": "O–H* + BCl₃ → O–BCl₂* + HCl. Its saddle is very loose, or another motion's. One of the face's protons moved to, or well towards, another atom under the bound molecule. The binding includes that, and no barrier to it was searched for.", "r²SCAN+rVV10": -1.22, "rev-vdW-DF2": -0.89, "optB88-vdW": -1.04, "HSE06-D3(BJ)": -1.29, "ωB97M-V": -1.3}, {"member": "amorphous SiO₂ with 4.1 OH per nm²", "note": "O–H* + BCl₃ → O–BCl₂* + HCl.", "r²SCAN+rVV10": -0.54, "rev-vdW-DF2": -0.41, "optB88-vdW": -0.49, "HSE06-D3(BJ)": -0.49, "ωB97M-V": -0.43}, {"member": "amorphous Si₂N₂O with 1.7 NH₂, 3.4 OH and 3.4 NH per nm²", "note": "O–H* + BCl₃ → O–BCl₂* + HCl. Its path starts from a form in which a proton has moved. The one way there that DFT traced has a saddle above the rest of its path, at about -0.89 eV in r²SCAN+rVV10. The bound molecule lies behind that too, so it counts in the rate from the gas, but not in the barrier from there. Another way might be lower. At its path's end the HCl has given its proton to another atom, so its desorption energy includes its forming again. In r²SCAN+rVV10 its products lie 0.53 eV above that top, which can matter more to its rate. One of the face's protons moved to, or well towards, another atom under the bound molecule. The binding includes that, and no barrier to it was searched for.", "r²SCAN+rVV10": -1.33, "rev-vdW-DF2": -1.2, "optB88-vdW": -1.35, "HSE06-D3(BJ)": -1.36, "ωB97M-V": -1.28}, {"member": "amorphous Si₃N₄ with 4.3 NH₂ and 4.3 NH per nm²", "note": "N–H* + BCl₃ → N–BCl₂* + HCl. At its path's end the HCl has given its proton to another atom, so its desorption energy includes its forming again. In r²SCAN+rVV10 its products lie 0.72 eV above that top, which can matter more to its rate. One of the face's protons moved to, or well towards, another atom under the bound molecule. The binding includes that, and no barrier to it was searched for.", "r²SCAN+rVV10": -1.27, "rev-vdW-DF2": -1.19, "optB88-vdW": -1.25, "HSE06-D3(BJ)": -1.43, "ωB97M-V": -1.24}, {"member": "bare Ge(100), with buckled dimers (p(2×2))", "note": "BCl₃ → BCl₂* + Cl*. Another proposed path, which might be lower, came to nothing in DFT. Its saddle is very loose, or another motion's. The bound molecule has a bond far longer than in the gas (B–Cl, by 25%), so it's only loosely called whole. Scissions were searched for within a row of dimers. One across the trough between two rows is given only if a pose fell that way, and its top might be lower, as one molecule's was by 0.25 eV.", "r²SCAN+rVV10": -0.82, "rev-vdW-DF2": -0.71, "optB88-vdW": -0.8, "HSE06-D3(BJ)": -0.97}, {"member": "bare Si(100), with buckled dimers (p(2×2))", "note": "BCl₃ → BCl₂* + Cl*. A path with no barrier was found."}, {"member": "bare Si₀.₅Ge₀.₅(100), with buckled dimers (p(2×2))", "note": "BCl₃ → BCl₂* + Cl*. A path with no barrier was found."}, {"member": "dried amorphous SiO₂, with strained, exposed Si and 1.4 free OH per nm²", "note": "BCl₃ → BCl₂* + Cl*, opening one of the face's Si–O bonds.", "r²SCAN+rVV10": -0.31, "rev-vdW-DF2": -0.23, "optB88-vdW": -0.35, "HSE06-D3(BJ)": -0.32, "ωB97M-V": -0.33}, {"member": "methylated amorphous SiO₂ (a model of SiOCH), with 2.8 Si–CH₃ and 1.4 OH per nm²", "note": "O–H* + BCl₃ → O–BCl₂* + HCl.", "r²SCAN+rVV10": 0.14, "rev-vdW-DF2": 0.19, "optB88-vdW": 0.08, "HSE06-D3(BJ)": 0.12, "ωB97M-V": 0.23}], "agreement": {"margin": 0.03, "all methods": {"on_each_member's_sign": {"agree": 11, "disagree": 1, "too_close_to_tell": 1}, "on_each_pair's_order": {"agree": 72, "disagree": 3, "too_close_to_tell": 3}}, "rev-vdW-DF2 against r²SCAN+rVV10": {"on_each_member's_sign": {"agree": 13, "disagree": 0}, "on_each_pair's_order": {"agree": 75, "disagree": 1, "too_close_to_tell": 2}, "mean_difference": 0.00923, "mean_absolute_difference_as_percent_of_the_mean_size": 14.8, "mean_absolute_difference_in_changes_between_members_as_percent_of_their_mean_size": 13.5}, "optB88-vdW against r²SCAN+rVV10": {"on_each_member's_sign": {"agree": 11, "disagree": 1, "too_close_to_tell": 1}, "on_each_pair's_order": {"agree": 76, "disagree": 1, "too_close_to_tell": 1}, "mean_difference": -0.0931, "mean_absolute_difference_as_percent_of_the_mean_size": 15.3, "mean_absolute_difference_in_changes_between_members_as_percent_of_their_mean_size": 13.0}, "HSE06-D3(BJ) against r²SCAN+rVV10": {"on_each_member's_sign": {"agree": 12, "disagree": 0, "too_close_to_tell": 1}, "on_each_pair's_order": {"agree": 74, "disagree": 2, "too_close_to_tell": 2}, "mean_difference": -0.0808, "mean_absolute_difference_as_percent_of_the_mean_size": 10.6, "mean_absolute_difference_in_changes_between_members_as_percent_of_their_mean_size": 6.7}, "ωB97M-V against r²SCAN+rVV10": {"on_each_member's_sign": {"agree": 11, "disagree": 0}, "on_each_pair's_order": {"agree": 50, "disagree": 1, "too_close_to_tell": 4}, "mean_difference": 0.01, "mean_absolute_difference_as_percent_of_the_mean_size": 8.2, "mean_absolute_difference_in_changes_between_members_as_percent_of_their_mean_size": 8.0}}}, {"quantity": "the fastest reaction's barrier from the bound molecule, in eV", "methods_and_checks": ["Plane-wave PAW DFT on slabs in the DFT code. Learned potentials proposed the structures, r²SCAN+rVV10 converged them, and any other method is a single point on those. Energies have no zero-point terms. The fastest of the searched reactions is taken for each member, by transition-state theory at 250 °C and 10 Pa, so its sort can change along the series. No rate can exceed the gas's collisions with a site. A star marks what is bound to the surface, and an amorphous face is one small patch, whose sites may not be typical. A product can fall back until its by-product leaves, or until a further step uses it up, which is assumed to take a second. An H atom that splits off an arriving molecule on a metal is assumed not to return. This method's transition states missed our check against measurements: r²SCAN+rVV10 put 18 of 19, mostly of small molecules on silicon and metals, lower against the gas than experiments do, and was off by 0.38 eV on average (76% of their mean size, or 3.7 decades in a rate at 250 °C), and rev-vdW-DF2 by 0.30 eV (59%). A second check judged r²SCAN+rVV10's mean errors by pass marks that we fixed beforehand. Its measurements are mostly of small molecules, and its desorptions mostly of weakly bound ones, near 200 K. The 55 free-energy barriers to desorption from metals were 22% off, mostly too high, which passes, but is no better than guessing one value for all (rev-vdW-DF2 was 30% off, mostly too low, and misses). Without Au and Ag r²SCAN+rVV10's error is 32%, which would miss. The 31 on bare oxides and graphite were 18% off, which passes (rev-vdW-DF2 was 29% off, and misses). The 20 prefactors of desorption were 1.5 decades off, mostly too high, which only just passes, but is no better than guessing one value for all. The 16 free-energy barriers to a first reaction on metals were 26% off, mostly too low, which misses (rev-vdW-DF2 was 26% off, mostly too low, and misses). The 14 free-energy barriers to a layer's decomposition on metals were 51% off, mostly too high, which misses, and is no better than guessing one value for all (rev-vdW-DF2 was 50% off, and misses). The worst was four times too high, in a perfect layer that left its fragments no free site, and 3 more layers gave no value. The 10 chances that a precursor reacts at a collision were 4.2 decades off, too high in 8, which misses, and is no better than guessing one value for all (rev-vdW-DF2 was 4.0 decades off, too high in 8, and misses). About half of those references are our estimates from the dose that saturates a face, whereas the calculation is for its best site. The 12 chances that H₂ or CH₄ reacts at a collision with a metal were 1.6 decades off, too high in 12, which passes (rev-vdW-DF2 was 1.0 decades off, too high in 10, and passes). The 43 full layers' densities were 27% off, which misses. On metals the outcome was right for 42 of 43 molecules that react on heating, and 18 of 27 that leave whole, which misses. Another 5 of its slowest cases hadn't ended. No rate was checked for a precursor of Mo, Ru or Hf, on a native oxide, or for any precursor on a layer. These are calculated steps on ideal slabs, and no forecast of whether or where a film grows, even where the methods agree. A rule that we built on such steps called 22 of 50 published cases of selective deposition rightly (44%), where always saying “no selectivity” gets 25."], "members": [{"member": "Ge(100)-(2×1), with one H on each dimer atom", "note": "Ge–H* + BCl₃ → Ge–Cl* + BHCl₂. Our H-terminated Ge(100) is taken to keep all its H, but a dimer's loss of H₂ costs only 1.3 eV on average in r²SCAN+rVV10. So a hot face has some bare dimers, whose reactions are left out, and can outweigh those that are given.", "r²SCAN+rVV10": 0.46, "rev-vdW-DF2": 0.36, "optB88-vdW": 0.34, "HSE06-D3(BJ)": 0.44, "ωB97M-V": 0.46}, {"member": "Si(100)-(2×1), with one Cl on each dimer atom", "note": "BCl₃ → BCl₂* + Cl*, opening one of the face's Si–Si bonds.", "r²SCAN+rVV10": 2.94, "rev-vdW-DF2": 2.69, "optB88-vdW": 2.77, "HSE06-D3(BJ)": 3.01}, {"member": "Si(100)-(2×1), with one H on each dimer atom", "note": "Si–H* + BCl₃ → Si–Cl* + BHCl₂. Our H-terminated Si(100) is taken to keep all its H, but a dimer's loss of H₂ costs only 2.2 eV on average in r²SCAN+rVV10. So a hot face has some bare dimers, whose reactions are left out, and can outweigh those that are given.", "r²SCAN+rVV10": 0.61, "rev-vdW-DF2": 0.54, "optB88-vdW": 0.57, "HSE06-D3(BJ)": 0.54, "ωB97M-V": 0.68}, {"member": "Si(110), with one H on each top Si atom", "note": "Si–H* + BCl₃ → Si–Cl* + BHCl₂.", "r²SCAN+rVV10": 1.01, "rev-vdW-DF2": 0.92, "optB88-vdW": 0.96, "HSE06-D3(BJ)": 0.97, "ωB97M-V": 1.09}, {"member": "Si₀.₅Ge₀.₅(100)-(2×1), with one Cl on each dimer atom", "note": "BCl₃ → BCl₂* + Cl*, with further changes of bonds, opening one of the face's Si–Ge bonds. Bonds other than its own changed too, and the energies include that.", "r²SCAN+rVV10": 1.93, "rev-vdW-DF2": 1.71, "optB88-vdW": 1.68, "HSE06-D3(BJ)": 1.88, "ωB97M-V": 1.79}, {"member": "Si₀.₅Ge₀.₅(100)-(2×1), with one H on each dimer atom", "note": "Ge–H* + BCl₃ → Ge–Cl* + BHCl₂. Our H-terminated SiGe(100) is taken to keep all its H, but a dimer's loss of H₂ costs only 1.7 eV on average in r²SCAN+rVV10. So a hot face has some bare dimers, whose reactions are left out, and can outweigh those that are given.", "r²SCAN+rVV10": 0.5, "rev-vdW-DF2": 0.38, "optB88-vdW": 0.37, "HSE06-D3(BJ)": 0.44, "ωB97M-V": 0.6}, {"member": "amorphous Al₂O₃ with 7.2 OH per nm²", "note": "O–H* + BCl₃ → O–BCl₂* + HCl. Its saddle is very loose, or another motion's. One of the face's protons moved to, or well towards, another atom under the bound molecule. The binding includes that, and no barrier to it was searched for.", "r²SCAN+rVV10": 0.65, "rev-vdW-DF2": 0.71, "optB88-vdW": 0.68, "HSE06-D3(BJ)": 0.68, "ωB97M-V": 0.68}, {"member": "amorphous SiO₂ with 4.1 OH per nm²", "note": "O–H* + BCl₃ → O–BCl₂* + HCl.", "r²SCAN+rVV10": 0.3, "rev-vdW-DF2": 0.3, "optB88-vdW": 0.29, "HSE06-D3(BJ)": 0.38, "ωB97M-V": 0.37}, {"member": "amorphous Si₂N₂O with 1.7 NH₂, 3.4 OH and 3.4 NH per nm²", "note": "O–H* + BCl₃ → O–BCl₂* + HCl. Its path starts from a form in which a proton has moved. The one way there that DFT traced has a saddle above the rest of its path, at about -0.89 eV in r²SCAN+rVV10. The bound molecule lies behind that too, so it counts in the rate from the gas, but not in the barrier from there. Another way might be lower. At its path's end the HCl has given its proton to another atom, so its desorption energy includes its forming again. In r²SCAN+rVV10 its products lie 0.53 eV above that top, which can matter more to its rate. One of the face's protons moved to, or well towards, another atom under the bound molecule. The binding includes that, and no barrier to it was searched for.", "r²SCAN+rVV10": 0.25, "rev-vdW-DF2": 0.26, "optB88-vdW": 0.23, "HSE06-D3(BJ)": 0.33, "ωB97M-V": 0.28}, {"member": "amorphous Si₃N₄ with 4.3 NH₂ and 4.3 NH per nm²", "note": "N–H* + BCl₃ → N–BCl₂* + HCl. At its path's end the HCl has given its proton to another atom, so its desorption energy includes its forming again. In r²SCAN+rVV10 its products lie 0.72 eV above that top, which can matter more to its rate. One of the face's protons moved to, or well towards, another atom under the bound molecule. The binding includes that, and no barrier to it was searched for.", "r²SCAN+rVV10": 0.56, "rev-vdW-DF2": 0.55, "optB88-vdW": 0.58, "HSE06-D3(BJ)": 0.58, "ωB97M-V": 0.65}, {"member": "bare Ge(100), with buckled dimers (p(2×2))", "note": "BCl₃ → BCl₂* + Cl*. Another proposed path, which might be lower, came to nothing in DFT. Its saddle is very loose, or another motion's. The bound molecule has a bond far longer than in the gas (B–Cl, by 25%), so it's only loosely called whole. Scissions were searched for within a row of dimers. One across the trough between two rows is given only if a pose fell that way, and its top might be lower, as one molecule's was by 0.25 eV.", "r²SCAN+rVV10": 0.17, "rev-vdW-DF2": 0.08, "optB88-vdW": 0.09, "HSE06-D3(BJ)": 0.1}, {"member": "dried amorphous SiO₂, with strained, exposed Si and 1.4 free OH per nm²", "note": "BCl₃ → BCl₂* + Cl*, opening one of the face's Si–O bonds.", "r²SCAN+rVV10": 0.29, "rev-vdW-DF2": 0.23, "optB88-vdW": 0.26, "HSE06-D3(BJ)": 0.34, "ωB97M-V": 0.34}, {"member": "methylated amorphous SiO₂ (a model of SiOCH), with 2.8 Si–CH₃ and 1.4 OH per nm²", "note": "O–H* + BCl₃ → O–BCl₂* + HCl.", "r²SCAN+rVV10": 0.6, "rev-vdW-DF2": 0.51, "optB88-vdW": 0.54, "HSE06-D3(BJ)": 0.64, "ωB97M-V": 0.77}], "agreement": {"margin": 0.03, "all methods": {"on_each_member's_sign": {"agree": 13, "disagree": 0}, "on_each_pair's_order": {"agree": 69, "disagree": 3, "too_close_to_tell": 6}}, "rev-vdW-DF2 against r²SCAN+rVV10": {"on_each_member's_sign": {"agree": 13, "disagree": 0}, "on_each_pair's_order": {"agree": 72, "disagree": 1, "too_close_to_tell": 5}, "mean_difference": -0.0792, "mean_absolute_difference_as_percent_of_the_mean_size": 11.4, "mean_absolute_difference_in_changes_between_members_as_percent_of_their_mean_size": 13.1}, "optB88-vdW against r²SCAN+rVV10": {"on_each_member's_sign": {"agree": 13, "disagree": 0}, "on_each_pair's_order": {"agree": 72, "disagree": 1, "too_close_to_tell": 5}, "mean_difference": -0.07, "mean_absolute_difference_as_percent_of_the_mean_size": 9.8, "mean_absolute_difference_in_changes_between_members_as_percent_of_their_mean_size": 12.0}, "HSE06-D3(BJ) against r²SCAN+rVV10": {"on_each_member's_sign": {"agree": 13, "disagree": 0}, "on_each_pair's_order": {"agree": 73, "disagree": 1, "too_close_to_tell": 4}, "mean_difference": 0.00462, "mean_absolute_difference_as_percent_of_the_mean_size": 6.6, "mean_absolute_difference_in_changes_between_members_as_percent_of_their_mean_size": 9.1}, "ωB97M-V against r²SCAN+rVV10": {"on_each_member's_sign": {"agree": 11, "disagree": 0}, "on_each_pair's_order": {"agree": 49, "disagree": 1, "too_close_to_tell": 5}, "mean_difference": 0.05, "mean_absolute_difference_as_percent_of_the_mean_size": 11.6, "mean_absolute_difference_in_changes_between_members_as_percent_of_their_mean_size": 17.7}}}, {"quantity": "the fastest reaction's effective free-energy barrier G at 250 °C and 10 Pa, in eV, such that its rate for a site is (kT/h) exp(−G/kT)", "methods_and_checks": ["Plane-wave PAW DFT on slabs in the DFT code. Learned potentials proposed the structures, r²SCAN+rVV10 converged them, and any other method is a single point on those. Energies have no zero-point terms. The fastest of the searched reactions is taken for each member, by transition-state theory at 250 °C and 10 Pa, so its sort can change along the series. No rate can exceed the gas's collisions with a site. A star marks what is bound to the surface, and an amorphous face is one small patch, whose sites may not be typical. A product can fall back until its by-product leaves, or until a further step uses it up, which is assumed to take a second. An H atom that splits off an arriving molecule on a metal is assumed not to return. This method's transition states missed our check against measurements: r²SCAN+rVV10 put 18 of 19, mostly of small molecules on silicon and metals, lower against the gas than experiments do, and was off by 0.38 eV on average (76% of their mean size, or 3.7 decades in a rate at 250 °C), and rev-vdW-DF2 by 0.30 eV (59%). A second check judged r²SCAN+rVV10's mean errors by pass marks that we fixed beforehand. Its measurements are mostly of small molecules, and its desorptions mostly of weakly bound ones, near 200 K. The 55 free-energy barriers to desorption from metals were 22% off, mostly too high, which passes, but is no better than guessing one value for all (rev-vdW-DF2 was 30% off, mostly too low, and misses). Without Au and Ag r²SCAN+rVV10's error is 32%, which would miss. The 31 on bare oxides and graphite were 18% off, which passes (rev-vdW-DF2 was 29% off, and misses). The 20 prefactors of desorption were 1.5 decades off, mostly too high, which only just passes, but is no better than guessing one value for all. The 16 free-energy barriers to a first reaction on metals were 26% off, mostly too low, which misses (rev-vdW-DF2 was 26% off, mostly too low, and misses). The 14 free-energy barriers to a layer's decomposition on metals were 51% off, mostly too high, which misses, and is no better than guessing one value for all (rev-vdW-DF2 was 50% off, and misses). The worst was four times too high, in a perfect layer that left its fragments no free site, and 3 more layers gave no value. The 10 chances that a precursor reacts at a collision were 4.2 decades off, too high in 8, which misses, and is no better than guessing one value for all (rev-vdW-DF2 was 4.0 decades off, too high in 8, and misses). About half of those references are our estimates from the dose that saturates a face, whereas the calculation is for its best site. The 12 chances that H₂ or CH₄ reacts at a collision with a metal were 1.6 decades off, too high in 12, which passes (rev-vdW-DF2 was 1.0 decades off, too high in 10, and passes). The 43 full layers' densities were 27% off, which misses. On metals the outcome was right for 42 of 43 molecules that react on heating, and 18 of 27 that leave whole, which misses. Another 5 of its slowest cases hadn't ended. No rate was checked for a precursor of Mo, Ru or Hf, on a native oxide, or for any precursor on a layer. These are calculated steps on ideal slabs, and no forecast of whether or where a film grows, even where the methods agree. A rule that we built on such steps called 22 of 50 published cases of selective deposition rightly (44%), where always saying “no selectivity” gets 25."], "members": [{"member": "Ge(100)-(2×1), with one H on each dimer atom", "note": "Ge–H* + BCl₃ → Ge–Cl* + BHCl₂. In r²SCAN+rVV10 that rate is 10^-2.3 s⁻¹. Our H-terminated Ge(100) is taken to keep all its H, but a dimer's loss of H₂ costs only 1.3 eV on average in r²SCAN+rVV10. So a hot face has some bare dimers, whose reactions are left out, and can outweigh those that are given.", "r²SCAN+rVV10": 1.59, "rev-vdW-DF2": 1.49, "optB88-vdW": 1.37, "HSE06-D3(BJ)": 1.43, "ωB97M-V": 1.64}, {"member": "Si(100)-(2×1), with one Cl on each dimer atom", "note": "BCl₃ → BCl₂* + Cl*, opening one of the face's Si–Si bonds. No value is given, since a reaction is crossed far faster than any lasts, so that the rate would rest on what happens next."}, {"member": "Si(100)-(2×1), with one H on each dimer atom", "note": "Si–H* + BCl₃ → Si–Cl* + BHCl₂. In r²SCAN+rVV10 that rate is 10^-4.0 s⁻¹. Our H-terminated Si(100) is taken to keep all its H, but a dimer's loss of H₂ costs only 2.2 eV on average in r²SCAN+rVV10. So a hot face has some bare dimers, whose reactions are left out, and can outweigh those that are given.", "r²SCAN+rVV10": 1.77, "rev-vdW-DF2": 1.7, "optB88-vdW": 1.62, "HSE06-D3(BJ)": 1.61, "ωB97M-V": 1.78}, {"member": "Si(110), with one H on each top Si atom", "note": "Si–H* + BCl₃ → Si–Cl* + BHCl₂. In r²SCAN+rVV10 that rate is 10^-7.7 s⁻¹.", "r²SCAN+rVV10": 2.15, "rev-vdW-DF2": 2.05, "optB88-vdW": 1.99, "HSE06-D3(BJ)": 2.03, "ωB97M-V": 2.17}, {"member": "Si₀.₅Ge₀.₅(100)-(2×1), with one Cl on each dimer atom", "note": "BCl₃ → BCl₂* + Cl*, with further changes of bonds, opening one of the face's Si–Ge bonds. Bonds other than its own changed too, and the energies include that. No value is given, since a reaction is crossed far faster than any lasts, so that the rate would rest on what happens next."}, {"member": "Si₀.₅Ge₀.₅(100)-(2×1), with one H on each dimer atom", "note": "Ge–H* + BCl₃ → Ge–Cl* + BHCl₂. In r²SCAN+rVV10 that rate is 10^-2.6 s⁻¹. Our H-terminated SiGe(100) is taken to keep all its H, but a dimer's loss of H₂ costs only 1.7 eV on average in r²SCAN+rVV10. So a hot face has some bare dimers, whose reactions are left out, and can outweigh those that are given.", "r²SCAN+rVV10": 1.62, "rev-vdW-DF2": 1.52, "optB88-vdW": 1.4, "HSE06-D3(BJ)": 1.47, "ωB97M-V": 1.66}, {"member": "amorphous Al₂O₃ with 7.2 OH per nm²", "note": "O–H* + BCl₃ → O–BCl₂* + HCl. Its saddle is very loose, or another motion's. In r²SCAN+rVV10 that rate is 10^4.3 s⁻¹. One of the face's protons moved to, or well towards, another atom under the bound molecule. The binding includes that, and no barrier to it was searched for.", "r²SCAN+rVV10": 0.9, "rev-vdW-DF2": 0.9, "optB88-vdW": 0.9, "HSE06-D3(BJ)": 0.9, "ωB97M-V": 0.9}, {"member": "amorphous SiO₂ with 4.1 OH per nm²", "note": "O–H* + BCl₃ → O–BCl₂* + HCl. In r²SCAN+rVV10 that rate is 10^4.3 s⁻¹.", "r²SCAN+rVV10": 0.91, "rev-vdW-DF2": 0.97, "optB88-vdW": 0.92, "HSE06-D3(BJ)": 0.92, "ωB97M-V": 0.95}, {"member": "amorphous Si₂N₂O with 1.7 NH₂, 3.4 OH and 3.4 NH per nm²", "note": "O–H* + BCl₃ → O–BCl₂* + HCl. Its path starts from a form in which a proton has moved. The one way there that DFT traced has a saddle above the rest of its path, at about -0.89 eV in r²SCAN+rVV10. The bound molecule lies behind that too, so it counts in the rate from the gas, but not in the barrier from there. Another way might be lower. At its path's end the HCl has given its proton to another atom, so its desorption energy includes its forming again. In r²SCAN+rVV10 its products lie 0.53 eV above that top, which can matter more to its rate. In r²SCAN+rVV10 that rate is 10^4.3 s⁻¹. One of the face's protons moved to, or well towards, another atom under the bound molecule. The binding includes that, and no barrier to it was searched for.", "r²SCAN+rVV10": 0.9, "rev-vdW-DF2": 0.9, "optB88-vdW": 0.9, "HSE06-D3(BJ)": 0.9, "ωB97M-V": 0.9}, {"member": "amorphous Si₃N₄ with 4.3 NH₂ and 4.3 NH per nm²", "note": "N–H* + BCl₃ → N–BCl₂* + HCl. At its path's end the HCl has given its proton to another atom, so its desorption energy includes its forming again. In r²SCAN+rVV10 its products lie 0.72 eV above that top, which can matter more to its rate. In r²SCAN+rVV10 that rate is 10^4.3 s⁻¹. One of the face's protons moved to, or well towards, another atom under the bound molecule. The binding includes that, and no barrier to it was searched for.", "r²SCAN+rVV10": 0.91, "rev-vdW-DF2": 0.9, "optB88-vdW": 0.9, "HSE06-D3(BJ)": 0.91, "ωB97M-V": 0.9}, {"member": "bare Ge(100), with buckled dimers (p(2×2))", "note": "BCl₃ → BCl₂* + Cl*. Another proposed path, which might be lower, came to nothing in DFT. Its saddle is very loose, or another motion's. No value is given, since a reaction is crossed far faster than any lasts, so that the rate would rest on what happens next. The bound molecule has a bond far longer than in the gas (B–Cl, by 25%), so it's only loosely called whole. Scissions were searched for within a row of dimers. One across the trough between two rows is given only if a pose fell that way, and its top might be lower, as one molecule's was by 0.25 eV."}, {"member": "bare Si(100), with buckled dimers (p(2×2))", "note": "BCl₃ → BCl₂* + Cl*. A path with no barrier was found. In r²SCAN+rVV10 that rate is 10^4.3 s⁻¹.", "r²SCAN+rVV10": 0.9, "rev-vdW-DF2": 0.9, "optB88-vdW": 0.9, "HSE06-D3(BJ)": 0.9}, {"member": "bare Si₀.₅Ge₀.₅(100), with buckled dimers (p(2×2))", "note": "BCl₃ → BCl₂* + Cl*. A path with no barrier was found. In r²SCAN+rVV10 that rate is 10^4.3 s⁻¹.", "r²SCAN+rVV10": 0.9, "rev-vdW-DF2": 1.05, "optB88-vdW": 0.94, "HSE06-D3(BJ)": 0.9}, {"member": "dried amorphous SiO₂, with strained, exposed Si and 1.4 free OH per nm²", "note": "BCl₃ → BCl₂* + Cl*, opening one of the face's Si–O bonds. In r²SCAN+rVV10 that rate is 10^2.8 s⁻¹.", "r²SCAN+rVV10": 1.06, "rev-vdW-DF2": 1.15, "optB88-vdW": 1.02, "HSE06-D3(BJ)": 1.04, "ωB97M-V": 1.04}, {"member": "methylated amorphous SiO₂ (a model of SiOCH), with 2.8 Si–CH₃ and 1.4 OH per nm²", "note": "O–H* + BCl₃ → O–BCl₂* + HCl. In r²SCAN+rVV10 that rate is 10^-0.8 s⁻¹.", "r²SCAN+rVV10": 1.44, "rev-vdW-DF2": 1.49, "optB88-vdW": 1.37, "HSE06-D3(BJ)": 1.42, "ωB97M-V": 1.53}], "agreement": {"margin": 0.05, "all methods": {"on_each_member's_sign": {"agree": 12, "disagree": 0}, "on_each_pair's_order": {"agree": 48, "disagree": 0, "too_close_to_tell": 18}}, "rev-vdW-DF2 against r²SCAN+rVV10": {"on_each_member's_sign": {"agree": 12, "disagree": 0}, "on_each_pair's_order": {"agree": 48, "disagree": 0, "too_close_to_tell": 18}, "mean_difference": -0.0025, "mean_absolute_difference_as_percent_of_the_mean_size": 4.9, "mean_absolute_difference_in_changes_between_members_as_percent_of_their_mean_size": 19.5}, "optB88-vdW against r²SCAN+rVV10": {"on_each_member's_sign": {"agree": 12, "disagree": 0}, "on_each_pair's_order": {"agree": 48, "disagree": 0, "too_close_to_tell": 18}, "mean_difference": -0.0683, "mean_absolute_difference_as_percent_of_the_mean_size": 6.1, "mean_absolute_difference_in_changes_between_members_as_percent_of_their_mean_size": 22.1}, "HSE06-D3(BJ) against r²SCAN+rVV10": {"on_each_member's_sign": {"agree": 12, "disagree": 0}, "on_each_pair's_order": {"agree": 48, "disagree": 0, "too_close_to_tell": 18}, "mean_difference": -0.0517, "mean_absolute_difference_as_percent_of_the_mean_size": 4.3, "mean_absolute_difference_in_changes_between_members_as_percent_of_their_mean_size": 15.8}, "ωB97M-V against r²SCAN+rVV10": {"on_each_member's_sign": {"agree": 10, "disagree": 0}, "on_each_pair's_order": {"agree": 38, "disagree": 0, "too_close_to_tell": 7}, "mean_difference": 0.022, "mean_absolute_difference_as_percent_of_the_mean_size": 2.1, "mean_absolute_difference_in_changes_between_members_as_percent_of_their_mean_size": 7.5}}}]}